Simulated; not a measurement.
{"formula": "La7Rh4Pt", "space_group": "Cm", "property": "plasma frequency and Fermi velocity", "method": {"name": "r²SCAN", "program": "The DFT code and BoltzTraP2 26.3.1", "known_error": "In our tests on 28 metals, its plasma frequencies missed the measured ones by 13% in the median and were mostly too high, most of all in the magnets Fe and FeSn, at 1.7 and 2.6 times the measured."}, "notes": ["BoltzTraP2 interpolated the bands from 1334 irreducible k-points. The sums over the Fermi surface are at 300 K, without spin–orbit coupling. The plasma frequency is Drude's, unscreened. All electrons are taken to have one mean free path λ, which isn't calculated. Correlations that make electrons heavier are left out."], "structure": {"cell": {"a": 13.792, "b": 4.066, "c": 12.488, "beta": 105.07}, "sites": [["La", "2a", 0, 0, 0], ["La", "2a", 0.0789, 0, 0.3039], ["La", "2a", 0.2337, 0, 0.8607], ["La", "2a", 0.388, 0, 0.4103], ["La", "2a", 0.4791, 0, 0.7167], ["La", "2a", 0.6891, 0, 0.5669], ["La", "2a", 0.7794, 0, 0.1446], ["Rh", "2a", 0.0397, 0, 0.5418], ["Rh", "2a", 0.4288, 0, 0.1694], ["Rh", "2a", 0.6213, 0, 0.9328], ["Rh", "2a", 0.7336, 0, 0.3567], ["Pt", "2a", 0.8517, 0, 0.7807]], "relaxed_in": "r²SCAN", "starting_structure": "a calculated one from the Alexandria database"}, "values": {"plasma_frequency_eV": 2.63, "rms_fermi_velocity_1e5_m_per_s": 3.36, "resistivity_times_mean_free_path_1e-16_ohm_m2": 25.8, "lowest_plasma_frequency_eV": 2.46, "highest_plasma_frequency_eV": 2.87, "resistivity_times_mean_free_path_along_best_axis_1e-16_ohm_m2": 21.8, "resistivity_times_mean_free_path_along_worst_axis_1e-16_ohm_m2": 28.6}, "ground_state": {"method": "r²SCAN", "program": "dft", "energy_above_hull_meV_per_atom": 24, "magnetic_order": "none"}, "notes_on_the_results": {"notes": ["The plasma frequency is 2.87 eV at 2° from [101], 2.55 at 4° from [10−1] and 2.46 along b, with a root mean square of 2.63. On their own k-mesh, these sums have 0.66 states per eV and atom at the Fermi level.", "The resistivity times λ is 21.8 × 10⁻¹⁶ Ω m² at 8° from [101], 28.4 at 2° from [10−1] and 28.6 along b, with a harmonic mean of 25.8."]}, "run_times": {"this_property": ["r²SCAN single point with band energies, 8 runs (12 atoms, 150 k-points): from 27 s (bands at 64 k-points) to 2.5 min (bands at 667 k-points) on 16 vCPUs (AMD EPYC), summing to 12 min.", "BoltzTraP2, band interpolation and Boltzmann transport, 4 runs (12 atoms, 8 bands): from 3 s (64 irreducible k-points) to 9 s (1,334 irreducible k-points) on 4 vCPUs (AMD EPYC), summing to 19 s.", "Together these used 3.2 vCPU-hours."]}}